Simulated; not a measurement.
{"formula": "RbCrV2O7", "space_group": "P2/c", "property": "band gap", "method": {"name": "HSE06, without phonons or spin–orbit coupling", "program": "dft", "known_error": "In our tests on 44 magnetic insulators of 3d metals, HSE06 missed the measured gap, mostly an edge of absorption, by 0.7 eV on average, and was usually too wide."}, "notes": ["The least direct gap is taken within one spin.", "Excitations within a partly filled d shell can absorb light far below this gap.", "Coordinates of k are in the reciprocal axes of the conventional cell.", "The remaining notes are on the crystal's structure and ground state.", "r²SCAN+U can choose the wrong magnetic order, or give one to a crystal that really has none."], "caution": "The crystal's structure or ground state is in some doubt; see the notes after the results.", "structure": {"cell": {"a": 8.411, "b": 4.868, "c": 6.865, "beta": 101.07}, "sites": [["Rb", "2e", 0, 0.3911, 0.25], ["Cr", "2b", 0.5, 0.5, 0], ["V", "4g", 0.3305, 0.0036, 0.1239], ["O", "2f", 0.5, 0.7144, 0.25], ["O", "4g", 0.1543, 0.1231, 0.6219], ["O", "4g", 0.2966, 0.3219, 0.0214], ["O", "4g", 0.3886, 0.1593, 0.3882]], "relaxed_in": "r²SCAN+U (U = 1 eV on Cr and 1 eV on V)", "starting_structure": "a calculated one from the Materials Project"}, "values": {"band_gap_eV": 3.12, "gap_type": "between opposite spins", "valence_top_at": "zone-boundary point k = (0.5, 0.5, −0.5)", "conduction_bottom_at": "zone-boundary point k = (0, 0.5, 0)", "least_direct_gap_eV": 3.29, "least_direct_gap_at": "Γ", "sizes_of_the_largest_moments_within_atomic_spheres_μB": {"Cr": 2.41}}, "ground_state": {"method": "r²SCAN+U", "program": "dft", "energy_above_hull_meV_per_atom": 4, "band_gap_eV": 1.87, "magnetic_order": "ferromagnetic", "kind_of_order_is_decided_in_this_method": false}, "notes_on_the_results": {"notes": ["The valence top is in the majority spin, and the conduction bottom in the other.", "The remaining notes are on the crystal's structure and ground state.", "The magnetic order is undecided, since the lowest states are too close to rank with confidence."]}, "run_times": {"this_property": ["HSE06 single point with band energies (22 atoms, 45 k-points, bands at 10 k-points, spin-polarised): 87 s on 16 vCPUs (AMD EPYC)."]}}